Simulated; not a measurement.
{"formula": "LaBiO4", "space_group": "C2/c", "property": "pair of antisites", "of": {"defect": "Bi and La on each other's sites", "charge": 0}, "method": {"name": "r²SCAN supercell, relaxed in a fixed cell", "program": "dft", "known_error": "It wasn't checked against measurement; in our tests larger cells changed it by up to 0.52 eV, and may change it by more where the two atoms aren't neighbours or leave their sites."}, "notes": ["Two nearby atoms of unlike elements, from among Bi and La, were exchanged in a supercell of 60 atoms that repeats every 10.5 Å, and all atoms were relaxed in the fixed cell.", "Only the neutral defect was calculated, though in a crystal with a gap a charged one may cost less.", "The values leave out spin–orbit coupling.", "The remaining notes are on the crystal's structure and ground state.", "The gap in r²SCAN is typically 20 to 30% too narrow, by our tests."], "structure": {"cell": {"a": 7.433, "b": 11.575, "c": 5.333, "beta": 128.98}, "sites": [["La", "4e", 0, 0.139, 0.25], ["Bi", "4e", 0, 0.5952, 0.25], ["O", "8f", 0.159, 0.2882, 0.6624], ["O", "8f", 0.2306, 0.4706, 0.2215]], "relaxed_in": "r²SCAN", "starting_structure": "a calculated one from the Open Quantum Materials Database"}, "values": {"energy_to_exchange_two_nearby_atoms_eV": 1.9}, "ground_state": {"method": "r²SCAN", "program": "dft", "energy_above_hull_meV_per_atom": 18, "magnetic_order": "none"}, "notes_on_the_results": {"notes": ["The cheapest pair is Bi–La (4.07 Å), whose exchange takes 1.90 eV.", "The mean distance to the atoms that were nearest to each site goes from 2.07 to 2.35 Å with La on Bi's site (4 O, which end at 2.20 to 2.45 Å) and from 2.47 to 2.19 Å with Bi on La's site (6 O, which end at 2.03 to 2.45 Å). The distances that shorten by 0.4 Å or more, to under 3.6 Å, are 1 Bi–O from 2.44 to 2.03 Å, 1 Bi–O from 2.54 to 2.11 Å, 1 La–O from 3.35 to 2.80 Å, 1 O–O from 3.44 to 3.01 Å and 1 O–O from 4.13 to 3.44 Å.", "The crystal's gap in r²SCAN is 1.45 eV, and the swap leaves no level deep in it, and no free electrons or holes. Its filled levels lie up to about 0.1 eV above the valence band.", "One La lies 5.8 Å away, about as far as the supercell reaches, yet its bond to one O, which is 4.2 Å from the defect, goes from 2.73 to 2.83 Å. So the distortion may be that of the defect and its copies together, and a lone one's may differ. A learned potential (PET-OMat) gave DFT its first guesses, and found no other low minimum by pushing the atoms around this pair, leaving aside any in which it goes back. Also relaxed: Bi–La (3.75 Å), 0.05 eV higher; Bi–La (4.19 Å), 0.29 eV higher; Bi–La (3.97 Å), 0.46 eV higher.", "The remaining notes are on the crystal's structure and ground state.", "The crystal lies 18 meV per atom above another structure of this formula, one from our own calculations in space group P2_1/c."]}, "run_times": {"this_property": ["The learned potential PET-OMat, relaxations of a supercell with an antisite pair (60 atoms, 4 defect positions): 78 s on 16 vCPUs (AMD EPYC).", "r²SCAN relaxation in a fixed cell, 5 runs (60 atoms, 2×2×2 k-mesh): from 24 s (5 steps) to 42 s (6 steps) on 16 vCPUs (AMD EPYC), summing to 2.7 min.", "r²SCAN single point, 10 runs (60 atoms): from 19 s to 42 s (both of those: 2×2×2 k-mesh, spin-polarised) on 16 vCPUs, summing to 5.2 min.", "r²SCAN single point, 2 runs (12 atoms): 9 s (40 k-points) and 10 s (80 k-points) on 4 vCPUs (AMD EPYC).", "Together these used 2.5 vCPU-hours.", "Its runs, timed or not, include those on the perfect crystal."]}}